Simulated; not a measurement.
{"formula": "SnGeS2", "space_group": "Pmc2_1", "property": "refractive index and optical absorption", "method": {"name": "r²SCAN+rVV10 by independent particles, moved to HSE06's gap, without excitons, local fields, phonons or spin–orbit coupling", "program": "dft", "known_error": "In our tests on 54 crystals with direct gaps over 1.2 eV, it missed the refractive index measured below the gap by 3% on average, while Abbe numbers were about a quarter too high, and absorption near the edge was often only half the measured."}, "notes": ["Local fields would lower the index and the absorption most for light polarised perpendicular to its layers. In our tests on four layered semiconductors, that index less the one within the layers was 0.2 to 0.6 too high, so a large birefringence may be half the real one, and a small one many times too small or of the wrong sign.", "The onsets share the error of HSE06's gap. In our tests on 150 semiconductors to which it gave 1 to 4 eV, HSE06 missed the measured gap by 0.3 eV on average, and was up to about 1 eV too narrow in ionic ones.", "Coordinates of k are in the reciprocal axes of the conventional cell."], "caution": "Some of these results are doubtful; see the notes after them.", "values": {"refractive_index_at_long_wavelengths": 3.4, "electronic_permittivity": 11.6, "refractive_index_at_589_nm": 4.36, "refractive_index_at_589_nm_by_polarisation": {"along a": 4.32, "along b": 4.3, "along c": 4.45}, "birefringence_at_long_wavelengths": 0.143, "birefringence_at_589_nm": 0.151, "abbe_number": null, "onset_of_direct_absorption_at_1_per_μm_eV": 1.83, "onset_above_band_gap_eV": 0.53, "onset_of_direct_absorption_at_10_per_μm_eV": 2.2, "direct_absorption_at_589_nm_per_μm": 5.8, "efficiency_of_an_ideal_solar_cell_0.5_μm_thick_by_direct_absorption_percent": 17.6}, "structure": {"cell": {"a": 3.777, "b": 4.446, "c": 10.802}, "sites": [["Sn", "2a", 0, 0.1217, 0], ["Ge", "2b", 0.5, 0.3877, 0.2381], ["S", "2a", 0, 0.262, 0.7571], ["S", "2b", 0.5, 0.273, 0.4552]], "relaxed_in": "r²SCAN+rVV10", "starting_structure": "a calculated one from the Open Quantum Materials Database"}, "ground_state": {"method": "r²SCAN+rVV10", "program": "dft", "energy_above_hull_meV_per_atom": 20, "magnetic_order": "none"}, "notes_on_the_results": {"notes": ["Every transition is moved up by 0.30 eV, which makes the least direct gap 1.74 eV, as in HSE06. The band gap in HSE06 is 1.30 eV, and without phonons nothing is absorbed between the two.", "The transition across r²SCAN+rVV10's least direct gap, at the zone-boundary point k = (0, 0.5, 0), is weak: its Kane energy 2|p|²/m is 0.67 eV, as a mean over polarisations (0.00 along a, 0.00 along b and 2.0 along c). The first transition at that point whose mean Kane energy is 1 eV or more lies 0.40 eV higher.", "Some polarisation reaches 1 per μm at 1.76 eV, and at 1.90 eV all of them do, a spread of 0.14 eV. By axis, it is first reached at 1.90 eV along a, 1.79 eV along b and 1.76 eV along c.", "Up to 9 eV, the mean ε₂, smoothed, has peaks of 15 at 3.1 eV and 16 at 4.7 eV.", "Light of 589 nm lies above the direct gap, so the index there is the real part of a complex one, which we haven't tested and which can change fast with the wavelength. The mean index rises by 0.6892 from 656 to 486 nm, for an Abbe number of 4.9, which doesn't count, since the crystal absorbs at or near those wavelengths.", "Sunlight (AM1.5G) offers 35.9 mA/cm² above the band gap of 1.30 eV, of which a film 500 nm thick on a mirror, with no reflection at its front, absorbs 19.4 by direct transitions. With only the radiative loss of a perfect absorber with that gap, a film's efficiency would be 17.6%. With so indirect a gap a real film also absorbs with a phonon's help, as silicon does, and could be far more efficient.", "The remaining notes are on the crystal's structure and ground state.", "At its size, the gap in r²SCAN+rVV10 is typically 20 to 40% too narrow, by our tests, and can be under half the real one."]}, "run_times": {"this_property": ["HSE06 single point with band energies (8 atoms, 108 k-points, bands at 5 k-points): 1.7 min on 16 vCPUs (Intel Xeon).", "r²SCAN+rVV10 single point with independent-particle optics, 2 runs (8 atoms, 100 k-points): 20 s (1 k-point for the optics, 13 empty bands) and 3.1 min (35 empty bands) on 4 vCPUs (AMD EPYC).", "Together these used 41 vCPU-minutes."]}}